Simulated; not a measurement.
{"formula": "Y4O", "space_group": "Pm-3m", "property": "electric field gradients and quadrupole couplings", "method": {"name": "r²SCAN", "program": "dft", "known_error": "In our tests on 74 crystals, none a known magnet or with a U, 83 quadrupole couplings lay typically 10% from the measured ones, but small ones can be far off, and in four salts with nearly degenerate d orbitals Fe's Mössbauer splittings were mostly 1.6 to 3 times too large."}, "notes": ["The gradients are for atoms at rest. Vzz is the tensor's principal value of largest size. A coupling is the size of eQVzz/h, for the isotope's tabulated quadrupole moment Q (Stone, IAEA, INDC(NDS)-0833, 2021). A site's number counts its element's sites in the structure's order.", "The remaining notes are on the crystal's structure and ground state.", "r²SCAN can give a metal moments that are too large, or that the real one lacks, and can choose the wrong order."], "caution": "Some of these results are doubtful; see the notes after them.", "structure": {"cell": {"a": 5.001}, "sites": [["Y", "1a", 0, 0, 0], ["Y", "3c", 0, 0.5, 0.5], ["O", "1b", 0.5, 0.5, 0.5]], "relaxed_in": "r²SCAN", "starting_structure": "a calculated one from the Alexandria database"}, "values": {"sites": {"Y1": {"Vzz_1e21_V_per_m2": -1.23, "asymmetry": 0.0, "Vzz_axis": "along ⟨100⟩"}, "Y2": {"Vzz_1e21_V_per_m2": -5.91, "asymmetry": 0.0, "Vzz_axis": "along ⟨100⟩"}, "O": {"Vzz_1e21_V_per_m2": -1.13, "asymmetry": 0.0, "isotope": "17O", "quadrupole_coupling_size_MHz": 0.697, "highest_NQR_line_MHz": 0.209}}}, "ground_state": {"method": "r²SCAN", "program": "dft", "energy_above_hull_meV_per_atom": 146, "magnetic_order": "antiferromagnetic"}, "notes_on_the_results": {"notes": ["The structure's symmetry would allow no gradient at Y1, but the magnetic order, or a distortion too slight to be shown, breaks that symmetry.", "At O, a coarser mesh of k-points may change the gradient by up to a quarter, or by 0.04 × 10²¹ V/m² where it is small.", "The gradients are those of the magnetic state, whose order, uneven filling of the orbitals or slight distortion can give a site a gradient or an asymmetry that the structure's symmetry forbids. Where it makes a site's atoms differ, the largest is given. Vzz runs from −5.91 to +2.59 at Y2. An NQR line leaves out the hyperfine field of that order, which would split it.", "The remaining notes are on the crystal's structure and ground state.", "In its magnetic order, a distortion strains the crystal by up to 2.6%, which is averaged out in the structure that is given."]}, "run_times": {"this_property": ["r²SCAN single point with electric field gradients, 2 runs (10 atoms, spin-polarised): 26 s (810 k-points) and 41 s (1,536 k-points) on 16 vCPUs (AMD EPYC)."]}}